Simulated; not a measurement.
{"formula": "La3Cu4Al4", "space_group": "I-43m", "property": "plasma frequency and Fermi velocity", "method": {"name": "r²SCAN", "program": "The DFT code and BoltzTraP2 26.3.1", "known_error": "In our tests on 28 metals, its plasma frequencies missed the measured ones by 13% in the median and were mostly too high, most of all in the magnets Fe and FeSn, at 1.7 and 2.6 times the measured."}, "notes": ["BoltzTraP2 interpolated the bands from 47 irreducible k-points. The sums over the Fermi surface are at 300 K, without spin–orbit coupling. The plasma frequency is Drude's, unscreened. All electrons are taken to have one mean free path λ, which isn't calculated. Correlations that make electrons heavier are left out."], "structure": {"cell": {"a": 7.695}, "sites": [["La", "6b", 0, 0.5, 0.5], ["Cu", "8c", 0.185, 0.185, 0.185], ["Al", "8c", 0.366, 0.366, 0.366]], "relaxed_in": "r²SCAN", "starting_structure": "a calculated one from the Alexandria database"}, "values": {"plasma_frequency_eV": 2.18, "rms_fermi_velocity_1e5_m_per_s": 2.53, "resistivity_times_mean_free_path_1e-16_ohm_m2": 27.9}, "ground_state": {"method": "r²SCAN", "program": "dft", "energy_above_hull_meV_per_atom": 56, "magnetic_order": "none"}, "notes_on_the_results": {"notes": ["On their own k-mesh, these sums have 0.59 states per eV and atom at the Fermi level."]}, "run_times": {"this_property": ["r²SCAN single point with band energies, 2 runs (11 atoms, 6×6×6 k-mesh): 14 s (bands at 20 k-points) and 19 s (bands at 47 k-points) on 4 vCPUs (AMD EPYC).", "r²SCAN single point with band energies (11 atoms, 6×6×6 k-mesh, bands at 320 k-points): 27 s on 16 vCPUs (AMD EPYC).", "BoltzTraP2, band interpolation and Boltzmann transport, 2 runs (11 atoms, 5 bands): 5 s (20 irreducible k-points) and 5 s (47 irreducible k-points) on 4 vCPUs (AMD EPYC).", "Together these used 10 vCPU-minutes."]}}